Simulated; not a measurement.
{"formula": "K3CeF7", "space_group": "Cm", "property": "Bader charges", "method": {"name": "r²SCAN, with Bader's analysis of the density", "program": "our DFT code", "known_error": "In our tests on over 100 crystals, our DFT code's and VASP's mean charges of an element differed by 0.01 e in the median, and by about 0.3 e at most, in perchlorates, where our DFT code's match a calculation with all the electrons."}, "notes": ["A Bader charge is not an oxidation state: in a salt it's usually smaller, and in an alloy it also counts how the atoms share the space.", "Our own script averages the atoms' charges, and gives any maximum of the density on a bond between two like atoms of a non-metal or metalloid to those atoms.", "The remaining notes are on the crystal's structure and ground state.", "The gap of a halide in r²SCAN is typically 25 to 35% too narrow, by our tests."], "values": {"mean_charges_e": {"K": 0.9, "Ce": 2.63, "F": -0.76}, "mean_basin_volumes_Å3": {"K": 19.5, "Ce": 15.4, "F": 17.0}}, "structure": {"cell": {"a": 8.677, "b": 8.267, "c": 7.091, "beta": 124.81}, "sites": [["K", "2a", 0, 0, 0], ["K", "4b", 0.0046, 0.2666, 0.522], ["Ce", "2a", 0.4556, 0, 0.9858], ["F", "2a", 0.1398, 0, 0.7567], ["F", "2a", 0.363, 0, 0.2222], ["F", "2a", 0.644, 0, 0.8668], ["F", "4b", 0.1343, 0.3105, 0.2391], ["F", "4b", 0.3699, 0.2223, 0.7725]], "relaxed_in": "r²SCAN", "starting_structure": "a calculated one from the Alexandria database"}, "ground_state": {"method": "r²SCAN", "program": "our DFT code", "energy_above_hull_meV_per_atom": 5, "magnetic_order": "none"}, "notes_on_the_results": {"notes": ["The basins leave out 8% of the cell, where the density is under 0.001 electrons per bohr³."]}, "run_times": {"this_property": ["Our DFT code, r²SCAN single point with Bader charges (11 atoms, 200 k-points): 60 s on 4 vCPUs (Intel Xeon)."]}}